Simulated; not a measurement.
{"formula": "Y(OH)3", "space_group": "P6_3/m", "property": "point defect", "of": {"defect": "C on O's site"}, "method": {"name": "r²SCAN supercell at one k-point, searched from several starting structures in PBEsol, corrected for its size, and set against HSE06's band edges", "program": "VASP 6.6.1, with our DFT code for the band edges and the permittivity, and pydefect 0.10.1 for the correction", "known_error": "Twenty-four acceptors' levels were 0.26 eV from measured ones on average, and mostly too deep; formation energies were 0.5 eV off for Schottky and Frenkel pairs, nearly all in halides, and a like calculation of neutral oxygen vacancies was 0.8 eV off."}, "notes": ["Charges from +4 to −2 were calculated, in a supercell of 84 atoms whose images lie 9.5 Å apart. There, at one mean-value k-point, away from Γ, VASP relaxed 23 defect structures with PBEsol, and then, with r²SCAN, the best at each charge that the defect held. A relaxation stops, often at its first step in the second functional, once it is predicted to gain under 4 meV more in the first or 8 meV in the second, and that gain is counted. One that runs out of steps may have up to 50 meV left. The size correction (after Kumagai and Oba) uses a static permittivity of 7 to 43 by axis.", "The remaining notes are on the crystal's structure and ground state.", "The gap in r²SCAN is typically 20 to 30% too narrow, by our tests."], "caution": "Some of these results are doubtful; see the notes after them.", "structure": {"cell": {"a": 6.28, "c": 3.532}, "sites": [["Y", "2c", "1/3", "2/3", 0.25], ["O", "6h", 0.396, 0.0846, 0.25], ["H", "6h", 0.2767, 0.1381, 0.25]], "relaxed_in": "r²SCAN", "starting_structure": "a measured one from the Crystallography Open Database"}, "values": {"stable_charges": null, "transition_levels": null, "formation_energy_with_fermi_level_at_valence_band_top_eV": null, "formation_energy_with_fermi_level_in_mid_gap_eV": null}, "ground_state": {"method": "r²SCAN", "program": "our DFT code", "energy_above_hull_meV_per_atom": 0, "magnetic_order": "none"}, "notes_on_the_results": {"notes": ["The band edges are HSE06's, by our DFT code, 5.6 eV apart. Aligned by the mean electrostatic potential, HSE06's valence-band top lies 0.82 eV below r²SCAN's, and its conduction-band bottom 0.39 eV above r²SCAN's, whose gap is 4.35 eV with the supercell's settings. Unless it is said below, a deep level stays put while those edges move, so its depth changes by that edge's shift.", "The defect's levels aren't settled, since at a charge of +4 a run didn't finish or didn't settle.", "The study goes on without counting those runs of the defect, so none of the numbers below is settled. As the Fermi level rises through the gap, the defect's charge goes from +4 to +2, then 0, then −2. (+4/+2) lies 1.91 eV above the valence-band top and 3.64 eV below the conduction-band bottom. It takes more than one electron at once (negative U), and there the charge +3 lies 0.96 eV higher. (+2/0) lies 3.41 eV above the valence-band top and 2.15 eV below the conduction-band bottom. It takes more than one electron at once (negative U), and there the charge +1 lies 1.05 eV higher. (0/−2) lies 3.42 eV above the valence-band top and 2.13 eV below the conduction-band bottom. It takes more than one electron at once (negative U), and there the charge −1 lies 0.46 eV higher.", "At a charge of −2, it has 3 H at 1.10 Å, where O had 1 H at 0.96 Å, and lies 0.6 Å off the site, and 2 H atoms have moved 1.1 Å towards the defect's site. At a charge of 0, it has 2 H at 1.09 Å, where O had 1 H at 0.96 Å, and lies 1.0 Å off the site, and 2 H atoms have moved 0.7 to 0.9 Å off their sites. At a charge of +2, it has 2 H at 1.10 Å, where O had 1 H at 0.96 Å, and lies 1.7 Å off the site, and one H atom has moved 1.9 Å away from the defect's site. At a charge of +4, it has 1 H at 1.09 Å and 2 O at 1.27 Å, where O had 1 H at 0.96 Å, and lies 1.6 Å off the site, and one O atom has moved 2.1 Å towards the defect's site.", "Formation energy, not settled: 5.28 eV with the Fermi level in mid-gap (−4.10 eV at the valence-band top and 2.27 eV at the conduction-band bottom), under the conditions of growth that favour the defect most, with chemical potentials, counted from the elements at 0 K, of −1.43 eV for C and −1.85 eV for O, in equilibrium with H₂ gas at 1000 K and 1 bar, solid YO(OH) from the Materials Project and solid Y₂(CO₃)(OH)₄ (structure by analogy). Where the energy is below zero, the defect would form until it had moved the Fermi level.", "At a charge of −2 the defect can capture a hole from the valence-band top, which frees 2.96 eV. Its luminescence isn't settled, since its levels aren't, so these numbers are only for information. The atoms then move, by 2.6 amu^½ Å in mass-weighted distance, and give 1.38 eV to phonons, so the emission peaks at 1.58 eV. Of that relaxation, 0.52 eV is the correction for the cell's size, mostly for the ions' polarisation beyond it. The motion and its forces are only those within the cell. By the forces that set off that motion, the phonons' mean energy is 78 meV, and so the Huang–Rhys factor is 18. That makes the band 0.77 eV wide at half its height in the cold, and 0.81 eV at 300 K. The two states' parabolas cross 0.45 eV up, which is the classical barrier to capture without light. Any error in HSE06's gap passes into these energies. This capture is at the level (−1/−2), 2.96 eV above the valence-band top and 2.59 eV below the conduction-band bottom. That isn't among the levels above, since the state at a charge of −1 misses being stable by 0.46 eV where it comes nearest. In that state, with one unpaired electron and 62% of the atoms' spin on one C, it has 3 H at 1.09 Å, where O had 1 H at 0.96 Å, and lies 0.8 Å off the site, and 3 H atoms have moved 0.9 to 1.1 Å off their sites.", "At a charge of +4 at least one starting structure didn't settle, or rearranged the whole cell, and is left out.", "No charge more positive than +4 was calculated, though it may reach one, so a level may be missing, and the formation energy too high. Only the nearest neighbours are listed, so longer bonds may be left out.", "The remaining notes are on the crystal's structure and ground state.", "Learned potentials relaxed some other structures of this formula and put them higher, and DFT didn't calculate them, so one may still be lower."]}, "run_times": {"this_property": ["Our DFT code, r²SCAN single point (14 atoms, 112 k-points): 4 s on 4 vCPUs (Intel Xeon).", "Our DFT code, HSE06 single point (14 atoms, 54 k-points): 5 s on 16 vCPUs (Intel Xeon).", "Our DFT code, r²SCAN single point with band energies (14 atoms, 200 k-points, bands at 4 k-points): 6 s on 4 vCPUs (Intel Xeon).", "Our DFT code, r²SCAN DFPT Γ-point phonons, permittivity and Born charges with their ground state (14 atoms, 112 k-points, further k-points of its own for the field's response): 14 s on 16 vCPUs (AMD EPYC).", "pydefect, finite-size charge corrections, 43 runs: 2 to 4 s each on 4 vCPUs, summing to 1.8 min.", "Its runs, timed or not, include those on the perfect crystal, and any on an element, but not those behind its hull of competing phases."]}}